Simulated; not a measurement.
{"series": "Core levels after adsorption of the metal carbonyls on bare Cu(111)", "what_changes": "the metal", "about": "These values are gathered from the members' own records, and the series may have further members that aren't given here. A pair of members is compared in the methods that have both. The methods disagree on it if two put it in opposite orders, each by more than any stated margin, and it's otherwise too close to tell if one is within that margin. Signs are counted likewise. A percentage is null where the mean size is within the margin. Agreement between methods doesn't show that they're right.", "quantities": [{"quantity": "C 1s binding energy from the Fermi level, in eV", "methods_and_checks": ["Plane-wave PAW DFT in VASP 6.6.1, as the difference of total energies with and without a core hole, corrected on a surface for the hole's periodic images. Each functional takes the same structure, which r²SCAN+rVV10 in our DFT code relaxed, mostly from a learned potential's proposal. Each element's binding energies are tied to one measured line, so the functionals' agreement on their size shows little, and it's their changes between members that test them. The runs have a frozen core, and on our test molecules r²SCAN's 2p shifts of Al, Si, P and S were on average 6 to 7% larger than all-electron PySCF's, by up to 0.6 eV, and some metals' were off by as large a share or more. A small shift whose initial- and final-state parts nearly cancel can be off by a larger one. A member with unlike atoms of an element gives the sort that its note names. Unless the quantity names an element, that atom can be of another element from one member to the next, as the one that binds comes first. Outside metals each face has its own zero, its vacuum level, so a change of binding energy between faces includes that of their potentials, and spectra wouldn't show it as it stands. Members can differ in their site and coverage, and their own records have the known errors."], "members": [{"member": "Ni(CO)4", "note": "1s of C in Ni(CO)4, bonded to O and Ni, and to Cu of the surface; its sort is unchecked against measurements", "r²SCAN": 286.01, "RPBE": 285.87, "PBEsol": 286.11}, {"member": "W(CO)6", "note": "1s of C in W(CO)6, bonded to O and W, and to Cu of the surface; its sort is unchecked against measurements", "r²SCAN": 285.91, "RPBE": 285.8, "PBEsol": 286.04}], "agreement": {"margin": 0.1, "all methods": {"on_each_member's_sign": {"agree": 2, "disagree": 0}, "on_each_pair's_order": {"agree": 0, "disagree": 0, "too_close_to_tell": 1}}, "RPBE against r²SCAN": {"on_each_member's_sign": {"agree": 2, "disagree": 0}, "on_each_pair's_order": {"agree": 0, "disagree": 0, "too_close_to_tell": 1}, "mean_difference": -0.125, "mean_absolute_difference_as_percent_of_the_mean_size": 0.0, "mean_absolute_difference_in_changes_between_members_as_percent_of_their_mean_size": null}, "PBEsol against r²SCAN": {"on_each_member's_sign": {"agree": 2, "disagree": 0}, "on_each_pair's_order": {"agree": 0, "disagree": 0, "too_close_to_tell": 1}, "mean_difference": 0.115, "mean_absolute_difference_as_percent_of_the_mean_size": 0.0, "mean_absolute_difference_in_changes_between_members_as_percent_of_their_mean_size": null}}}, {"quantity": "O 1s binding energy from the Fermi level, in eV", "methods_and_checks": ["Plane-wave PAW DFT in VASP 6.6.1, as the difference of total energies with and without a core hole, corrected on a surface for the hole's periodic images. Each functional takes the same structure, which r²SCAN+rVV10 in our DFT code relaxed, mostly from a learned potential's proposal. Each element's binding energies are tied to one measured line, so the functionals' agreement on their size shows little, and it's their changes between members that test them. The runs have a frozen core, and on our test molecules r²SCAN's 2p shifts of Al, Si, P and S were on average 6 to 7% larger than all-electron PySCF's, by up to 0.6 eV, and some metals' were off by as large a share or more. A small shift whose initial- and final-state parts nearly cancel can be off by a larger one. A member with unlike atoms of an element gives the sort that its note names. Unless the quantity names an element, that atom can be of another element from one member to the next, as the one that binds comes first. Outside metals each face has its own zero, its vacuum level, so a change of binding energy between faces includes that of their potentials, and spectra wouldn't show it as it stands. Members can differ in their site and coverage, and their own records have the known errors."], "members": [{"member": "Ni(CO)4", "note": "1s of O in Ni(CO)4, bonded to C; the mean of 3 at 531.86 and 1 at 533.51 in r²SCAN; its own record has a doubt; its sort is unchecked against measurements", "r²SCAN": 532.27, "RPBE": 532.21, "PBEsol": 532.29}, {"member": "W(CO)6", "note": "1s of O in W(CO)6, bonded to C, and to Cu of the surface; its sort is unchecked against measurements", "r²SCAN": 531.75, "RPBE": 531.7, "PBEsol": 531.82}], "agreement": {"margin": 0.1, "all methods": {"on_each_member's_sign": {"agree": 2, "disagree": 0}, "on_each_pair's_order": {"agree": 1, "disagree": 0}}, "RPBE against r²SCAN": {"on_each_member's_sign": {"agree": 2, "disagree": 0}, "on_each_pair's_order": {"agree": 1, "disagree": 0}, "mean_difference": -0.055, "mean_absolute_difference_as_percent_of_the_mean_size": 0.0, "mean_absolute_difference_in_changes_between_members_as_percent_of_their_mean_size": 1.9}, "PBEsol against r²SCAN": {"on_each_member's_sign": {"agree": 2, "disagree": 0}, "on_each_pair's_order": {"agree": 1, "disagree": 0}, "mean_difference": 0.045, "mean_absolute_difference_as_percent_of_the_mean_size": 0.0, "mean_absolute_difference_in_changes_between_members_as_percent_of_their_mean_size": 9.6}}}, {"quantity": "shift from the substrate's own line, of a surface atom that the species has changed, in eV", "methods_and_checks": ["Plane-wave PAW DFT in VASP 6.6.1, as the difference of total energies with and without a core hole, corrected on a surface for the hole's periodic images. Each functional takes the same structure, which r²SCAN+rVV10 in our DFT code relaxed, mostly from a learned potential's proposal. Each element's binding energies are tied to one measured line, so the functionals' agreement on their size shows little, and it's their changes between members that test them. The runs have a frozen core, and on our test molecules r²SCAN's 2p shifts of Al, Si, P and S were on average 6 to 7% larger than all-electron PySCF's, by up to 0.6 eV, and some metals' were off by as large a share or more. A small shift whose initial- and final-state parts nearly cancel can be off by a larger one. A member with unlike atoms of an element gives the sort that its note names. Unless the quantity names an element, that atom can be of another element from one member to the next, as the one that binds comes first. Outside metals each face has its own zero, its vacuum level, so a change of binding energy between faces includes that of their potentials, and spectra wouldn't show it as it stands. Members can differ in their site and coverage, and their own records have the known errors."], "members": [{"member": "Ni(CO)4", "note": "2p3/2 of surface Cu bonded to 9 Cu, and to C and Ni of the species; its sort is unchecked against measurements", "r²SCAN": 0.53, "RPBE": 0.51, "PBEsol": 0.52}, {"member": "W(CO)6", "note": "2p3/2 of surface Cu bonded to 9 Cu, and to C of the species; its sort is unchecked against measurements", "r²SCAN": 0.59, "RPBE": 0.56, "PBEsol": 0.57}], "agreement": {"margin": 0.1, "all methods": {"on_each_member's_sign": {"agree": 2, "disagree": 0}, "on_each_pair's_order": {"agree": 0, "disagree": 0, "too_close_to_tell": 1}}, "RPBE against r²SCAN": {"on_each_member's_sign": {"agree": 2, "disagree": 0}, "on_each_pair's_order": {"agree": 0, "disagree": 0, "too_close_to_tell": 1}, "mean_difference": -0.025, "mean_absolute_difference_as_percent_of_the_mean_size": 4.5, "mean_absolute_difference_in_changes_between_members_as_percent_of_their_mean_size": null}, "PBEsol against r²SCAN": {"on_each_member's_sign": {"agree": 2, "disagree": 0}, "on_each_pair's_order": {"agree": 0, "disagree": 0, "too_close_to_tell": 1}, "mean_difference": -0.015, "mean_absolute_difference_as_percent_of_the_mean_size": 2.7, "mean_absolute_difference_in_changes_between_members_as_percent_of_their_mean_size": null}}}]}